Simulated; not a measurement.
{"formula": "Ba4Te3Br2", "space_group": "C2/m", "property": "band gap", "method": {"name": "HSE06, without phonons or spin–orbit coupling, but for the values that name the coupling", "program": "dft", "known_error": "In our tests on 150 semiconductors to which it gave 1 to 4 eV, HSE06 missed the measured gap by 0.3 eV on average, and was up to about 1 eV too narrow in ionic ones."}, "notes": ["The change that spin–orbit coupling makes to the gap is from HSE06 made self-consistent with it.", "In our tests on 16 gaps under 4 eV, HSE06 with the coupling was 0.2 eV narrower than measured on average, and it can be 1 eV narrower in an ionic crystal.", "Coordinates of k are in the reciprocal axes of the conventional cell."], "values": {"band_gap_eV": 2.87, "gap_type": "indirect", "valence_top_at": "Γ", "conduction_bottom_at": "zone-boundary point k = (1, 0, 0)", "least_direct_gap_eV": 3.08, "least_direct_gap_at": "zone-boundary point k = (1, 0, 0)", "band_gap_with_spin_orbit_eV": 2.62, "least_direct_gap_with_spin_orbit_eV": 2.86}, "structure": {"cell": {"a": 16.484, "b": 4.931, "c": 12.484, "beta": 125.37}, "sites": [["Ba", "4i", 0.231, 0, 0.3042], ["Ba", "4i", 0.4067, 0, 0.1045], ["Te", "2a", 0, 0, 0], ["Te", "4i", 0.1822, 0, 0.7934], ["Br", "4i", 0.3655, 0, 0.6254]], "relaxed_in": "r²SCAN+rVV10", "starting_structure": "a calculated one from the Alexandria database"}, "ground_state": {"method": "r²SCAN+rVV10", "program": "dft", "energy_above_hull_meV_per_atom": 90, "band_gap_eV": 2.44, "band_gap_with_spin_orbit_eV": 2.22, "magnetic_order": "none"}, "run_times": {"this_property": ["HSE06 single point with band energies, 2 runs (9 atoms): 18 s (10 k-points, bands at 2 k-points) and 25 s (24 k-points, bands at 1 k-point) on 16 vCPUs (Intel Xeon).", "HSE06+SOC single point with band energies (9 atoms, 10 k-points, bands at 2 k-points): 33 s on 16 vCPUs (AMD EPYC).", "Together these used 20 vCPU-minutes."]}}